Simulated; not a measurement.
{"formula": "Ba2IrO4", "space_group": "I4/mmm", "property": "magnetic moments under pressure", "method": {"name": "r²SCAN, from cells of slightly less and more volume with the shape and atoms relaxed, at 0 K", "program": "dft", "known_error": "In our tests of r²SCAN on three strongly magnetic metals, the net moment's fall with pressure was within 12% of the measured one in two of them, but three times too small in YFe₂, and in 29 crystals whose d ln m/d ln V was 1 or more, another meta-GGA found no magnetic order in half, and typically differed by a factor of two in the rest."}, "notes": ["The values leave out spin–orbit coupling.", "The remaining notes are on the crystal's structure and ground state.", "Without a U, r²SCAN can turn an insulating oxide or halide with moments into a metal.", "The magnetic orders were compared without spin–orbit coupling, which is strong on Ir, and can change which is lowest.", "r²SCAN can give a metal moments that are too large, or that the real one lacks, and can choose the wrong order."], "caution": "Some of these results are doubtful; see the notes after them.", "structure": {"cell": {"a": 4.013, "c": 13.364}, "sites": [["Ba", "4e", 0, 0, 0.3547], ["Ir", "2a", 0, 0, 0], ["O", "4c", 0, 0.5, 0], ["O", "4e", 0, 0, 0.1544]], "relaxed_in": "r²SCAN", "starting_structure": "a calculated one from the Materials Project"}, "values": {"log_moment_slope_with_log_volume": null, "hydrostatic_bulk_modulus_GPa": 124}, "ground_state": {"method": "r²SCAN", "program": "dft", "energy_above_hull_meV_per_atom": 14, "magnetic_order": "ferromagnetic", "kind_of_order_is_decided_in_this_method": false}, "notes_on_the_results": {"notes": ["With 2% less and more volume (steps of 0.02 in ln V), and the shape and atoms relaxed, in the same magnetic order, the pressure changes by +2.61 and −2.35 GPa, which is a bulk modulus of 124 GPa. Each 1% of volume changes a by 0.28% and c by 0.44%.", "The integral of the spin density's size, which is 0.13 μB per atom, changes by −8.05% when squeezed and by +4.43% when stretched. Those make no single slope, as where the spin state changes. The squeezed side alone gives a d ln m/d ln V of 4.02 and the stretched side 2.22, and neither counts as a result.", "The remaining notes are on the crystal's structure and ground state.", "The magnetic order is undecided, since the lowest states are too close to rank with confidence.", "Spin–orbit coupling takes the ground state's largest spin moment from 0.41 to 0.21 μB."]}, "run_times": {"this_property": ["r²SCAN relaxation in a fixed cell, 5 runs (7 atoms, 800 k-points, spin-polarised): from 10 s (1 step) to 52 s (5 steps) on 16 vCPUs, summing to 2.2 min."]}}